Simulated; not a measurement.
{"formula": "TiSnO3", "space_group": "R-3", "property": "point defect", "of": {"defect": "interstitial Ti"}, "method": {"name": "r²SCAN+rVV10 supercell at one k-point, searched from several starting structures in PBEsol, corrected for its size, and set against HSE06's band edges", "program": "VASP 6.6.1, with our DFT code for the band edges and the permittivity, and pydefect 0.10.1 for the correction"}, "notes": ["Charges from +4 to 0 were calculated, in a supercell of 60 atoms whose images lie 10.1 Å apart. There, at one mean-value k-point, away from Γ, VASP relaxed eleven defect structures with PBEsol, and then, with r²SCAN+rVV10, the best at each charge that the defect held. A relaxation stops, often at its first step in the second functional, once it is predicted to gain under 4 meV more in the first or 8 meV in the second, and that gain is counted. One that runs out of steps may have up to 50 meV left. The size correction (after Kumagai and Oba) uses a static permittivity of 10 to 30 by axis.", "Where Ti has a partly filled d or f shell, its levels are less sure, since r²SCAN misplaces such a shell.", "O₂ is taken as no richer than at 1000 K and 1 bar, and all else is at 0 K.", "The remaining notes are on the crystal's structure and ground state.", "The gap in r²SCAN+rVV10 is typically 20 to 30% too narrow, by our tests."], "caution": "Some of these results are doubtful; see the notes after them.", "values": {"host_band_gap_eV": 1.89, "stable_charges": [3, 2, 1, 0], "further_charges_may_be_stable": true, "transition_levels": [{"charges": "+3/+2", "above_valence_band_eV": 0.42, "below_conduction_band_eV": 1.47}, {"charges": "+2/+1", "above_valence_band_eV": 0.93, "below_conduction_band_eV": 0.96}, {"charges": "+1/0", "above_valence_band_eV": null, "below_conduction_band_eV": null}], "formation_energy_with_fermi_level_at_valence_band_top_eV": {"+4": 3.41, "+3": 3.14, "+2": 3.56, "+1": 4.49, "0": null}, "formation_energy_with_fermi_level_in_mid_gap_eV": 5.43, "growth_for_these_energies": {"favours_the_defect": "most", "chemical_potentials_from_elements_at_0_K_eV": {"Ti": -4.28}, "in_equilibrium_with": ["the phases into which the crystal would decompose, in its place", "elemental Sn", "solid SnO₂ from the Materials Project", "solid TiO₂ from the Materials Project"]}, "unpaired_electrons": {"+3": 1, "+2": 2, "+1": 3}, "capture_of_a_carrier": {"charge_before": 2, "captures": "electron", "zero_phonon_line_eV": 0.96, "relaxation_energy_eV": 0.2, "mean_phonon_energy_meV": null, "huang_rhys_factor": null, "classical_barrier_to_nonradiative_capture_eV": null, "emission_peak_if_radiative_eV": 0.76, "emission_width_at_300_K_eV": 0.24}}, "structure": {"cell": {"a": 5.061, "c": 20.541}, "sites": [["Ti", "6c", 0, 0, 0.1701], ["Sn", "6c", 0, 0, 0.393], ["O", "18f", 0.0012, 0.3554, 0.5519]], "relaxed_in": "r²SCAN+rVV10", "starting_structure": "a calculated one from the Materials Project"}, "ground_state": {"method": "r²SCAN+rVV10", "program": "our DFT code", "energy_above_hull_meV_per_atom": 27, "magnetic_order": "none"}, "notes_on_the_results": {"notes": ["Aligned by the mean electrostatic potential, HSE06's valence-band top lies 0.17 eV below r²SCAN+rVV10's, and its conduction-band bottom 0.53 eV above r²SCAN+rVV10's, whose gap is 1.19 eV with the supercell's settings. These values leave out spin–orbit coupling, which hardly changes the ground state's gap. Unless it is said below, a deep level stays put while those edges move, so its depth changes by that edge's shift.", "The level (+1/0) isn't given: a further electron may well be held like the one before it, but this method can't show how deeply. It isn't known whether the defect can turn negative.", "At a charge of +3, with one unpaired electron and 82% of the atoms' spin on one Ti, it has 3 O at 1.86 Å. At a charge of +2, with two unpaired electrons and 86% of the atoms' spin on one Ti, it has 3 O at 2.03 to 2.13 Å. At a charge of +1, with three unpaired electrons and 65% of the atoms' spin on one Ti, it has 3 O at 2.00 to 2.22 Å.", "These energies put the crystal 27 meV per atom above its competing phases of other formulas, which is within the functional's error, so it is taken as level with them, which narrows the chemical potentials' range or fixes them. From its element at 0 K, whatever else that would form, it costs 4.28 eV less.", "At a charge of +2 the defect can capture an electron from the conduction-band bottom, which frees 0.96 eV. The atoms then move, by 3.2 amu^½ Å in mass-weighted distance, and give 0.20 eV to phonons, so the emission peaks at 0.76 eV. Of that relaxation, 0.18 eV is the correction for the cell's size, mostly for the ions' polarisation beyond it. The motion and its forces are only those within the cell. They relax too little within the cell for the phonons' energy to be told from noise, but by a classical estimate the band is 0.24 eV wide at half its height at 300 K. As it came, that energy is 87 meV, for a Huang–Rhys factor of 2.4, which is only for information. The two states' parabolas cross 0.70 eV up, which is the classical barrier to capture without light. Any error in HSE06's gap passes into these energies. With so little relaxation the barrier can't be told from noise either. The electron is taken from its band's edge, though by this method it first traps itself in this crystal, by 0.37 eV, which would lower the zero-phonon line by as much. In our tests in GaN, this method's emission peaks were 0.15 to 0.9 eV too low.", "These further numbers aren't settled. By r²SCAN+rVV10's own states, at +4, +3, +2, +1 and 0, (+1/0) lies 0.58 eV inside the conduction band. A carrier in a wide orbital is counted from its band edge there, and moves with it from r²SCAN to HSE06. The energy of so spread an electron depends on the cell. At its one k-point, the perfect crystal's lowest empty level lies 0.08 eV above the conduction-band bottom.", "These numbers aren't settled, and are only for information. With the Fermi level at the valence-band top, the formation energy came out at 6.33 eV or less at a charge of 0. A bound isn't a run's energy, but that of the next charge with a weakly bound carrier added.", "The size correction reaches 2.1 eV, so the energy at a charge of +4 is less sure. Each charge's spin was chosen at a k-point that splits degenerate levels, and in PBEsol unless another came close there, so a higher one may be the true one. Only its likeliest places were calculated, so a lower one may have been missed. Only the nearest neighbours are listed, so longer bonds may be left out."], "on_the_method": {"known_error": "This sort of defect wasn't checked systematically, but donors' levels deeper than 0.1 eV were 0.4 eV from measured ones on average, and anion vacancies' 0.6 eV; formation energies were 0.5 eV off for Schottky and Frenkel pairs, nearly all in halides, and a like calculation of neutral oxygen vacancies was 0.8 eV off."}}, "run_times": {"this_property": ["Our DFT code, r²SCAN single point, 2 runs (10 atoms): 6 s (81 k-points) and 10 s (256 k-points) on 4 vCPUs (AMD EPYC).", "Our DFT code, r²SCAN single point with band energies, 3 runs (10 atoms, 81 k-points): from 8 s (bands at 33 k-points) to 10 s (bands at 69 k-points) on 4 vCPUs (AMD EPYC), summing to 26 s.", "Our DFT code, HSE06 single point with band energies (10 atoms, 108 k-points, bands at 2 k-points): 52 s on 16 vCPUs (Intel Xeon).", "Our DFT code, r²SCAN single point with band energies (10 atoms, 196 k-points, bands at 4 k-points): 5 s on 4 vCPUs (AMD EPYC 9R45).", "Our DFT code, r²SCAN DFPT Γ-point phonons, permittivity and Born charges with their ground state (10 atoms, 108 k-points, further k-points of its own for the field's response): 67 s on 4 vCPUs (Intel Xeon 6975P-C).", "pydefect, finite-size charge corrections, 18 runs: 2 to 3 s each on 4 vCPUs, summing to 40 s.", "Its runs, timed or not, include those on the perfect crystal, and any on an element, but not those behind its hull of competing phases."]}}